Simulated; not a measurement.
{"formula": "TiPtSi", "space_group": "F-43m", "property": "spin–orbit splittings at the band edges", "method": {"name": "r²SCAN with spin–orbit coupling", "program": "dft", "known_error": "In our tests on 11 semiconductors with no atom heavier than tellurium, r²SCAN's split-off energies were typically 5% under the measured ones (in Carrier and Wei, arXiv:cond-mat/0403409), while its gaps are usually too narrow, and its spin splittings have had only one test against measurement (Sakano et al., arXiv:1205.3005)."}, "notes": ["The bands, and so the gap, were made self-consistent with spin–orbit coupling, with no atom moved.", "The remaining notes are on the crystal's structure and ground state.", "In an intermetallic compound, boride, carbide or silicide of a transition metal, the gap in r²SCAN can be too wide as well as too narrow.", "With spin–orbit coupling a gap in r²SCAN is usually too narrow, so it needn't be nearer the real one than the gap without."], "caution": "The crystal's structure or ground state is in some doubt; see the notes after the results.", "structure": {"cell": {"a": 5.868}, "sites": [["Ti", "4a", 0, 0, 0], ["Pt", "4c", 0.25, 0.25, 0.25], ["Si", "4b", 0.5, 0.5, 0.5]], "relaxed_in": "r²SCAN", "starting_structure": "a calculated one from the Alexandria database"}, "values": {"r²SCAN_gap_without_the_coupling_eV": 1.09, "r²SCAN_gap_with_the_coupling_eV": 0.94, "valence_top_at": "Γ", "conduction_bottom_at": "X", "valence_split_off_energy_eV": 0.58, "valence_spin_splitting_meV": 0, "conduction_spin_splitting_meV": 0, "conduction_spin_splitting_coefficient_α_eV_Å": "under 0.05"}, "ground_state": {"method": "r²SCAN", "program": "dft", "energy_above_hull_meV_per_atom": 12, "magnetic_order": "none"}, "notes_on_the_results": {"notes": ["Without the coupling, the valence edge at Γ is a threefold level. With it, the edge there is fourfold, counting spins, and a twofold level lies 581 meV lower, which is the split-off energy.", "Without the coupling, the conduction edge isn't a threefold level that lies clear of the other bands, so it gets no split-off energy.", "Spins at the valence edge: the band's two branches lie within 1 meV of each other. At Γ the level is fourfold, or nearly, so no one linear coefficient describes it.", "Spins at the conduction edge: the band's two branches lie within 1 meV of each other. Near X they have no splitting that is linear in k, or one with a coefficient under 0.05 eV Å.", "The remaining notes are on the crystal's structure and ground state.", "The crystal lies 12 meV per atom above another structure of this formula, one from the Materials Project in space group Pnma."]}, "run_times": {"this_property": ["r²SCAN+SOC single point with band energies (3 atoms, 6×6×6 k-mesh, with a search for the band edges over many further k-points): 8 s on 4 vCPUs (AMD EPYC)."]}}